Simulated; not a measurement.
{"material": "amorphous SiO₂/largely crystalline HfO₂ with an oxide layer of 50% Nb and 50% Tb", "family": "dipole layers between amorphous silica and largely crystalline hafnia", "design": {"dopant": "Nb", "codopant": "Tb", "share": 50}, "added_cations_1e14_per_cm2": {"Nb": 3.63, "Tb": 3.63}, "method": "Learned potentials made this structure. NEP89 quenched the two films, and PET-MAD relaxed them, and then, with every mass set to 25 u, melted the middle of the stack at 5000 K, held it at 3200 K for 4.5 ps, cooled it to 1400 K in 9 ps and then to 100 K, and relaxed it. r²SCAN in our DFT code at 500 eV (PAW, Γ point, dipole correction) then relaxed it for up to 12 steps, towards 0.12 eV/Å. Atoms tagged 0 stayed where the potentials put them, and those tagged 2 moved as one body. The undoped stacks' and crystalline oxides' values were calculated beforehand in our DFT code, with the same PAW files. A threshold shift is the vacuum step of a blank, which is the same stack with a layer of HfO₂, less this stack's. The learned potential is poor for open 4f shells, so it melted Y in place of Tb, and only the DFT relaxation tells the two apart. There Tb is trivalent, with its 4f electrons held in the core, so their levels are left out of the gap.", "check_against_measurements": "This method missed its check: for six elements, differences between mean shifts were 0.32 V off, where 0.25 was allowed and predicting no change gives 0.44. That supports a large change's direction, and not its size. The other quantities are unchecked. No measured shift was compared for Nb. No measured shift was compared for Tb.", "limits": "There is no silicon channel, gate metal or fixed charge, and the layer was put at the interface by hand. The potentials have no explicit long-range electrostatics. PET-MAD's energies favour large dipoles more than r²SCAN's do, so it probably exaggerates differences between layers. The slab's free faces can set its gap. The melt's height is fixed by an assumed volume for each oxide, which the added thickness mostly repeats.", "note": "This is one small glass. Its step scatters from glass to glass by 0.6 to 1.2 V, depending on the layer, so only the mean of many is a prediction. A state's shares are as our DFT code divides it among the atoms, and another division would give other shares.", "caution": "Some of these results are doubtful; see the notes after them.", "zero_of_the_shifts": "The blank only adds HfO₂ to HfO₂, which should shift nothing, yet its vacuum step lies 0.26 ± 0.05 V from that of the stack with no layer, for an unknown cause. So the zero of these shifts is unsure by about that much, and those from the blank were mostly more negative than the measured ones. This layer's mean shift is negative from the blank and positive from the stack with no layer, so the calculation doesn't show which way it moves a threshold.", "threshold_shift_of_all_cells_V": {"mean": -0.138, "standard_error": 0.072, "cells": 128, "mean_from_the_stack_with_no_layer": 0.127}, "r2SCAN": {"vacuum_step_hafnia_less_silica_eV": -1.104, "slab_gap_eV": 3.098, "highest_filled_state_shares": {"Si": 0.0, "O": 0.95, "Hf": 0.04, "Tb": 0.01, "Nb": 0.0}, "lowest_empty_state_shares": {"Si": 0.01, "O": 0.32, "Hf": 0.03, "Tb": 0.01, "Nb": 0.64}, "threshold_shift_V": -0.679, "largest_force_left_eV_per_angstrom": 0.08, "dopants": {"Nb": {"effective_coordination_number": 4.88, "oxygen_bond_angstrom": 1.946, "share_of_its_oxygens_on_Si": 0.24, "share_of_its_oxygens_on_Hf": 0.57}, "Tb": {"effective_coordination_number": 4.76, "oxygen_bond_angstrom": 2.267, "share_of_its_oxygens_on_Si": 0.29, "share_of_its_oxygens_on_Hf": 0.57}}, "Si_O_Si_bridges": 45, "oxygens_on_one_Si": 6, "O_O_bonds": 0}, "structure_from_the_learned_potentials": {"cell_angstrom": [10.5, 10.5, 30.0], "elements": "Si Si Si O O Si O Si O O O O O Si O Si O Si O O O Si O O Si O O O O O Si Si Si O Si Si O Si O O O O Si O Si O O O O O Si Si O O O Si Si O O O Si O O Si O O O O O O O O O O Hf O Hf Hf Hf O O Hf O O O O O O Hf Hf O Hf Hf O O Hf Hf O O Hf Hf Hf O O O Hf O Hf O Hf Hf O O O O O Hf O O Hf O O O O O O O O O O Hf O O O O O Hf O O Hf O O O Hf O O Tb Nb O O O O Tb O Tb Nb O O O O O Nb Tb O Nb O O O", "tags": "011111111000010101011101111100100011001111100111110000000001000010010111211122221121122112212122121221212111221211121122111121211211222121222221111111111111111111111111", "positions_angstrom": [[6.223, 4.49, 6.75], [6.333, 4.333, 9.824], [8.475, 2.477, 10.641], [1.813, 1.92, 12.185], [9.389, 7.314, 13.107], [1.2, 5.457, 11.14], [1.002, 4.902, 9.638], [9.736, 5.802, 13.555], [0.143, 5.079, 12.374], [4.187, 0.811, 6.1], [7.568, 8.087, 6.202], [6.368, 3.982, 8.278], [7.666, 4.291, 6.003], [5.232, 6.89, 12.814], [9.73, 7.758, 7.683], [3.332, 1.548, 11.957], [4.166, 2.169, 8.294], [6.655, 10.311, 12.285], [9.373, 4.705, 7.937], [8.827, 1.933, 12.078], [3.63, 0.256, 13.033], [3.827, 9.277, 12.295], [4.89, 8.663, 6.555], [9.406, 6.518, 18.553], [8.944, 8.455, 12.065], [7.236, 5.663, 9.894], [8.084, 7.841, 10.857], [7.22, 0.24, 10.872], [3.679, 10.112, 8.394], [10.27, 10.38, 7.41], [7.577, 0.259, 9.325], [9.988, 9.17, 8.424], [6.169, 7.696, 7.011], [6.127, 0.39, 8.575], [6.809, 7.19, 10.104], [4.104, 4.378, 11.807], [9.416, 6.224, 5.653], [9.2, 7.764, 6.148], [9.593, 3.556, 10.267], [2.546, 4.808, 11.743], [5.362, 9.467, 11.806], [10.31, 9.138, 11.462], [1.177, 8.645, 10.659], [8.571, 9.499, 9.101], [10.389, 3.931, 8.95], [5.645, 7.095, 11.239], [8.447, 1.608, 9.236], [6.999, 3.201, 10.76], [1.257, 7.057, 10.955], [7.89, 9.402, 12.942], [9.216, 4.729, 6.307], [3.746, 9.859, 6.773], [6.428, 7.874, 8.634], [5.076, 3.48, 6.145], [2.205, 9.547, 6.233], [0.645, 10.102, 6.077], [0.906, 2.618, 6.408], [0.977, 9.071, 9.044], [0.717, 1.18, 5.605], [4.814, 4.526, 10.364], [3.995, 2.358, 6.674], [5.842, 6.102, 6.712], [2.51, 2.918, 6.282], [4.596, 0.791, 9.056], [4.084, 1.032, 10.579], [0.59, 2.769, 8.028], [10.373, 3.712, 5.731], [2.57, 9.248, 11.248], [10.183, 8.895, 5.382], [6.4, 7.003, 13.956], [4.214, 2.868, 12.369], [5.24, 6.171, 16.213], [9.81, 4.636, 22.796], [3.282, 1.988, 14.937], [6.321, 2.717, 17.402], [4.47, 3.122, 17.324], [1.061, 0.501, 23.089], [6.31, 8.41, 24.186], [2.806, 3.163, 24.188], [6.31, 9.884, 22.796], [4.635, 6.064, 21.084], [9.701, 1.346, 19.908], [6.31, 1.911, 22.603], [2.067, 2.911, 18.966], [4.656, 8.297, 19.77], [4.558, 1.866, 24.561], [1.06, 1.872, 24.561], [4.609, 0.487, 20.874], [6.102, 1.968, 20.535], [9.81, 3.165, 24.188], [2.811, 9.886, 22.802], [8.061, 5.007, 19.093], [6.307, 3.162, 24.188], [3.91, 7.851, 13.064], [1.06, 7.12, 24.562], [9.813, 8.414, 24.19], [1.536, 9.423, 18.232], [2.81, 1.914, 22.603], [3.356, 8.542, 17.62], [4.56, 0.5, 23.088], [4.558, 5.748, 23.081], [4.793, 9.999, 18.506], [6.313, 7.16, 22.599], [6.281, 6.294, 18.776], [8.056, 1.867, 24.559], [9.991, 1.157, 16.384], [2.948, 0.449, 18.827], [2.936, 1.748, 20.483], [8.061, 7.117, 24.555], [1.059, 5.753, 23.085], [6.336, 7.328, 20.562], [1.056, 4.314, 24.614], [6.071, 1.056, 18.654], [9.75, 3.822, 19.596], [1.195, 2.843, 16.23], [4.558, 4.308, 24.609], [1.014, 4.56, 19.148], [8.876, 10.15, 15.869], [9.816, 1.916, 22.604], [2.811, 8.412, 24.188], [1.018, 1.083, 20.92], [10.2, 10.007, 19.173], [6.932, 3.374, 19.325], [7.478, 4.5, 17.001], [8.058, 4.309, 24.61], [7.937, 5.92, 20.876], [9.812, 9.886, 22.801], [8.033, 1.013, 20.894], [7.717, 8.657, 20.392], [6.309, 4.633, 22.796], [2.967, 6.997, 20.461], [9.121, 1.799, 18.015], [4.561, 7.115, 24.555], [2.809, 7.163, 22.601], [9.821, 7.166, 22.602], [4.434, 3.033, 20.57], [8.059, 5.748, 23.084], [1.291, 0.377, 16.841], [2.807, 4.636, 22.799], [8.06, 0.498, 23.088], [4.562, 9.556, 24.613], [8.058, 9.558, 24.614], [1.062, 9.562, 24.618], [2.777, 1.983, 17.023], [8.407, 4.926, 13.897], [5.936, 8.682, 17.414], [7.279, 8.849, 15.54], [4.923, 0.853, 14.894], [9.777, 2.204, 14.671], [8.338, 6.86, 15.968], [0.902, 5.36, 17.372], [1.332, 5.729, 20.766], [9.71, 8.042, 20.349], [4.748, 5.352, 12.908], [7.837, 2.599, 13.821], [4.725, 7.053, 17.772], [4.313, 0.464, 16.675], [0.155, 5.833, 14.889], [0.536, 8.174, 16.919], [6.204, 3.948, 14.726], [5.381, 9.608, 14.699], [6.864, 5.478, 15.326], [1.264, 2.96, 14.071], [6.556, 1.585, 15.709], [10.194, 6.608, 16.69], [3.333, 6.096, 18.661], [1.542, 8.351, 19.965], [6.285, 1.068, 13.211]]}, "structure_after_r2SCAN": {"cell_angstrom": [10.5, 10.5, 30.0], "elements": "Si Si Si O O Si O Si O O O O O Si O Si O Si O O O Si O O Si O O O O O Si Si Si O Si Si O Si O O O O Si O Si O O O O O Si Si O O O Si Si O O O Si O O Si O O O O O O O O O O Hf O Hf Hf Hf O O Hf O O O O O O Hf Hf O Hf Hf O O Hf Hf O O Hf Hf Hf O O O Hf O Hf O Hf Hf O O O O O Hf O O Hf O O O O O O O O O O Hf O O O O O Hf O O Hf O O O Hf O O Tb Nb O O O O Tb O Tb Nb O O O O O Nb Tb O Nb O O O", "tags": "011111111000010101011101111100100011001111100111110000000001000010010111211122221121122112212122121221212111221211121122111121211211222121222221111111111111111111111111", "positions_angstrom": [[6.223, 4.49, 6.75], [6.373, 4.335, 9.823], [8.504, 2.449, 10.605], [1.855, 1.96, 12.211], [9.465, 7.348, 13.114], [1.259, 5.488, 11.051], [1.026, 4.916, 9.568], [9.818, 5.807, 13.449], [0.149, 5.132, 12.213], [4.187, 0.811, 6.1], [7.568, 8.087, 6.202], [6.368, 3.982, 8.278], [7.666, 4.291, 6.003], [5.278, 6.911, 12.778], [9.73, 7.758, 7.683], [3.363, 1.57, 11.964], [4.166, 2.169, 8.294], [6.688, 10.318, 12.251], [9.373, 4.705, 7.937], [8.888, 1.856, 12.008], [3.679, 0.269, 13.024], [3.869, 9.299, 12.272], [4.89, 8.663, 6.555], [9.674, 6.439, 18.402], [8.987, 8.462, 12.049], [7.278, 5.663, 9.886], [8.126, 7.821, 10.854], [7.251, 0.249, 10.843], [3.679, 10.112, 8.394], [10.27, 10.38, 7.41], [7.585, 0.268, 9.298], [9.988, 9.17, 8.424], [6.169, 7.696, 7.011], [6.127, 0.39, 8.575], [6.843, 7.19, 10.091], [4.134, 4.397, 11.787], [9.416, 6.224, 5.653], [9.2, 7.764, 6.148], [9.614, 3.548, 10.266], [2.575, 4.812, 11.692], [5.393, 9.487, 11.756], [10.348, 9.14, 11.446], [1.217, 8.668, 10.645], [8.571, 9.499, 9.101], [10.389, 3.931, 8.95], [5.656, 7.111, 11.196], [8.45, 1.619, 9.181], [7.043, 3.198, 10.753], [1.358, 7.081, 10.888], [7.932, 9.418, 12.909], [9.216, 4.729, 6.307], [3.746, 9.859, 6.773], [6.428, 7.874, 8.634], [5.076, 3.48, 6.145], [2.205, 9.547, 6.233], [0.645, 10.102, 6.077], [0.906, 2.618, 6.408], [0.977, 9.071, 9.044], [0.717, 1.18, 5.605], [4.856, 4.541, 10.354], [3.995, 2.358, 6.674], [5.842, 6.102, 6.712], [2.51, 2.918, 6.282], [4.596, 0.791, 9.056], [4.094, 1.045, 10.578], [0.59, 2.769, 8.028], [10.373, 3.712, 5.731], [2.6, 9.282, 11.242], [10.183, 8.895, 5.382], [6.503, 7.002, 13.85], [4.254, 2.893, 12.351], [5.418, 6.192, 16.091], [10.064, 4.568, 22.647], [3.419, 2.017, 14.884], [6.466, 2.716, 17.29], [4.62, 3.108, 17.238], [1.314, 0.433, 22.94], [6.563, 8.341, 24.037], [3.059, 3.095, 24.039], [6.563, 9.815, 22.648], [4.882, 6.009, 20.934], [9.952, 1.274, 19.795], [6.563, 1.843, 22.454], [2.263, 2.9, 18.886], [4.878, 8.243, 19.657], [4.811, 1.798, 24.412], [1.313, 1.803, 24.412], [4.852, 0.415, 20.691], [6.353, 1.908, 20.39], [10.063, 3.097, 24.039], [3.064, 9.818, 22.653], [8.272, 4.958, 18.933], [6.56, 3.093, 24.039], [3.966, 7.881, 13.051], [1.313, 7.051, 24.413], [10.066, 8.346, 24.041], [1.727, 9.382, 18.088], [3.064, 1.845, 22.454], [3.575, 8.537, 17.513], [4.813, 0.431, 22.939], [4.811, 5.68, 22.932], [4.988, 9.984, 18.431], [6.566, 7.091, 22.45], [6.523, 6.277, 18.62], [8.309, 1.798, 24.41], [10.202, 1.165, 16.252], [3.122, 0.422, 18.701], [3.169, 1.72, 20.35], [8.314, 7.048, 24.406], [1.312, 5.684, 22.936], [6.579, 7.279, 20.418], [1.309, 4.245, 24.466], [6.285, 1.036, 18.499], [9.958, 3.784, 19.434], [1.326, 2.823, 16.224], [4.812, 4.239, 24.46], [1.2, 4.546, 18.975], [9.068, 10.184, 15.698], [10.069, 1.847, 22.455], [3.064, 8.344, 24.039], [1.274, 1.003, 20.799], [10.433, 9.932, 19.072], [7.148, 3.348, 19.202], [7.652, 4.461, 16.854], [8.311, 4.241, 24.461], [8.191, 5.877, 20.717], [10.066, 9.818, 22.652], [8.274, 0.95, 20.753], [7.961, 8.604, 20.253], [6.562, 4.565, 22.647], [3.204, 6.934, 20.327], [9.364, 1.728, 17.92], [4.814, 7.046, 24.406], [3.062, 7.095, 22.452], [10.074, 7.097, 22.453], [4.692, 2.968, 20.46], [8.312, 5.68, 22.934], [1.484, 0.334, 16.693], [3.06, 4.567, 22.65], [8.313, 0.43, 22.939], [4.815, 9.488, 24.464], [8.312, 9.49, 24.465], [1.315, 9.493, 24.469], [2.938, 1.95, 16.944], [8.492, 4.926, 13.766], [6.149, 8.689, 17.328], [7.457, 8.857, 15.447], [5.04, 0.859, 14.813], [9.942, 2.296, 14.595], [8.543, 6.832, 15.842], [1.149, 5.343, 17.182], [1.556, 5.667, 20.614], [9.959, 7.924, 20.229], [4.752, 5.386, 12.887], [7.968, 2.585, 13.773], [4.928, 7.054, 17.658], [4.489, 0.44, 16.589], [0.315, 5.696, 14.727], [0.753, 8.136, 16.738], [6.295, 3.974, 14.605], [5.531, 9.617, 14.587], [7.012, 5.474, 15.201], [1.397, 3.131, 14.066], [6.7, 1.605, 15.6], [10.407, 6.568, 16.535], [3.559, 6.06, 18.518], [1.789, 8.28, 19.805], [6.335, 1.111, 13.131]]}, "notes_on_the_results": {"known_limit": "Where our DFT code holds a lanthanide's 4f shell in the core, it uses pslibrary's PAW files with an added f projector. That projector was set by agreement with VASP, so a repeat in VASP isn't wholly independent. "}, "run_times": ["melt and quench of 2 cells with the learned potential PET-MAD, 64 runs (168 atoms): 2,110 to 5,756 s each on 4 vCPUs (AMD EPYC, Intel Xeon).", "r²SCAN relaxation in our DFT code, 128 runs (168 atoms): 141 to 1,227 s each on 16 vCPUs (AMD EPYC, Intel Xeon).", "HSE06 single point in our DFT code, 4 runs (168 atoms): 643 to 1,823 s each on 16 vCPUs (AMD EPYC, Intel Xeon)."]}